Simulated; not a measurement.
{"formula": "La8NiIr5", "space_group": "I-4", "property": "plasma frequency and Fermi velocity", "method": {"name": "r²SCAN", "program": "The DFT code and BoltzTraP2 26.3.1", "known_error": "In our tests on 28 metals, its plasma frequencies missed the measured ones by 13% in the median and were mostly too high, most of all in the magnets Fe and FeSn, at 1.7 and 2.6 times the measured."}, "notes": ["BoltzTraP2 interpolated the bands from 657 irreducible k-points. The sums over the Fermi surface are at 300 K, without spin–orbit coupling. The plasma frequency is Drude's, unscreened. All electrons are taken to have one mean free path λ, which isn't calculated. Correlations that make electrons heavier are left out."], "structure": {"cell": {"a": 8.984, "c": 8.983}, "sites": [["La", "8g", 0.057, 0.3071, 0.9313], ["La", "8g", 0.0576, 0.1954, 0.3218], ["Ni", "2a", 0, 0, 0], ["Ir", "2c", 0, 0.5, 0.25], ["Ir", "8g", 0.1295, 0.2518, 0.6265]], "relaxed_in": "r²SCAN", "starting_structure": "a calculated one from the Alexandria database"}, "values": {"plasma_frequency_eV": 2.59, "rms_fermi_velocity_1e5_m_per_s": 3.87, "resistivity_times_mean_free_path_1e-16_ohm_m2": 30.0, "lowest_plasma_frequency_eV": 2.5, "highest_plasma_frequency_eV": 2.64, "resistivity_times_mean_free_path_along_best_axis_1e-16_ohm_m2": 29.1, "resistivity_times_mean_free_path_along_worst_axis_1e-16_ohm_m2": 31.9}, "ground_state": {"method": "r²SCAN", "program": "dft", "energy_above_hull_meV_per_atom": 12, "magnetic_order": "none"}, "notes_on_the_results": {"notes": ["The plasma frequency is 2.64 eV in the ab plane and 2.50 along c, with a root mean square of 2.59. On their own k-mesh, these sums have 0.44 states per eV and atom at the Fermi level.", "The resistivity times λ is 29.1 × 10⁻¹⁶ Ω m² in the ab plane and 31.9 along c, with a harmonic mean of 30.0."]}, "run_times": {"this_property": ["r²SCAN single point with band energies, 7 runs (14 atoms, 108 k-points): from 17 s (bands at 36 k-points) to 1.8 min (bands at 657 k-points) on 16 vCPUs (AMD EPYC), summing to 8.5 min.", "BoltzTraP2, band interpolation and Boltzmann transport, 4 runs (14 atoms, 6 bands): from 3 s (36 irreducible k-points) to 5 s (657 irreducible k-points) on 4 vCPUs (AMD EPYC), summing to 15 s.", "Together these used 2.3 vCPU-hours."]}}